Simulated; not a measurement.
{"title": "A matched pair for the selective deposition of Ru: Ru(tmm)(CO)₃, with no inhibitor, on Ru(0001) and on methoxylated cristobalite", "precursor": "Ru(tmm)(CO)₃ [tricarbonyl(trimethylenemethane)ruthenium]", "co-reactant": "H₂ [hydrogen]", "series": ["Selective deposition: each precursor, with no inhibitor, on two surfaces. The first is bare Ru(0001), and the second is α-cristobalite SiO₂(101) with 4.9 OCH₃ per nm²", "Selective deposition: Ru(tmm)(CO)₃ [tricarbonyl(trimethylenemethane)ruthenium], with no inhibitor, on two surfaces. The first is bare Ru(0001), and the second is each member in turn"], "method": "Plane-wave PAW DFT, on periodic slabs. Learned potentials quenched any glass and proposed the poses and paths, and r²SCAN+rVV10 refined the lowest, so it gives the structures, bond lengths and charges. The other functionals' energies are single points on those structures, with hybrids only where the slab has a gap. A lower pose or path may exist, and only a few sorts of first reaction were searched.", "known_errors": "Such calculations failed our test of whether they predict a measured selectivity. A kinetic rule, which we fixed beforehand, turned their energies into a call of growth on one surface, on the other, or with no selectivity. It was right for 22 of 50 published cases (44%), where always saying “no selectivity” is right for 25. Of the 25 selective cases it got 6 and had 3 backwards, and it called 9 of the other 25 selective. Where all the functionals agreed it was right for 19 of 38. On 24 further cases it got 11, as does that same guess. This tests the slabs, the energies and that rule together, and says nothing of any one energy's accuracy. The simpler comparisons of rates that are given here weren't tested themselves, and neither they nor the methods' agreement should be read as a forecast of whether or where a film grows. Each surface is one small, ideal patch, which is taken to stay as it is. A rate is that of the most reactive site that was found, however scarce, so a face with few such sites can seem as reactive as one with many. Steps, grain boundaries, dirt, later reactions, the precursor's decomposition in the gas and the growth of nuclei are left out, so a ratio of first steps' rates isn't a film's selectivity. This method's transition states missed our check against measurements: r²SCAN+rVV10 put 18 of 19, mostly of small molecules on silicon and metals, lower against the gas than experiments do, and was off by 0.38 eV on average (76% of their mean size, or 3.7 decades in a rate at 250 °C), and rev-vdW-DF2 by 0.30 eV (59%). A second check judged r²SCAN+rVV10's mean errors by pass marks that we fixed beforehand. Its measurements are mostly of small molecules, and its desorptions mostly of weakly bound ones, near 200 K. The 55 free-energy barriers to desorption from metals were 22% off, mostly too high, which passes, but is no better than guessing one value for all (rev-vdW-DF2 was 30% off, mostly too low, and misses). Without Au and Ag r²SCAN+rVV10's error is 32%, which would miss. The 31 on bare oxides and graphite were 18% off, which passes (rev-vdW-DF2 was 29% off, and misses). The 20 prefactors of desorption were 1.5 decades off, mostly too high, which only just passes, but is no better than guessing one value for all. The 16 free-energy barriers to a first reaction on metals were 26% off, mostly too low, which misses (rev-vdW-DF2 was 26% off, mostly too low, and misses). The 14 free-energy barriers to a layer's decomposition on metals were 51% off, mostly too high, which misses, and is no better than guessing one value for all (rev-vdW-DF2 was 50% off, and misses). The worst was four times too high, in a perfect layer that left its fragments no free site, and 3 more layers gave no value. The 10 chances that a precursor reacts at a collision were 4.2 decades off, too high in 8, which misses, and is no better than guessing one value for all (rev-vdW-DF2 was 4.0 decades off, too high in 8, and misses). About half of those references are our estimates from the dose that saturates a face, whereas the calculation is for its best site. The 12 chances that H₂ or CH₄ reacts at a collision with a metal were 1.6 decades off, too high in 12, which passes (rev-vdW-DF2 was 1.0 decades off, too high in 10, and passes). The 43 full layers' densities were 27% off, which misses. On metals the outcome was right for 42 of 43 molecules that react on heating, and 18 of 27 that leave whole, which misses. Another 5 of its slowest cases hadn't ended. No rate was checked for a precursor of Mo, Ru or Hf, on a native oxide, or for any precursor on a layer.", "definitions": "Energies are electronic ones, in eV, with no zero-point term. A binding energy, a top and a reaction energy count from the surface and the molecule apart, and are negative where they lie lower. A reaction's top is its highest saddle, or what stands in for one, and its products may lie higher still. Its barrier is that top above the whole molecule's bound state, as it's given. No barrier was searched between that state and the gas or a path's start, so the desorption barrier is taken as the binding's size. A reaction's values are those of the site where its path was followed, and its product may lie lower at another. A table of the fastest reaction's rates takes each method's own fastest at each temperature. A star marks what is bound to the surface, and ·H a molecule or ligand that has taken up a hydrogen.", "rates": {"about": "Rates are by transition-state theory, from each named method's energies on r²SCAN+rVV10's structures, with a value for each temperature. The spread is the range of the methods' logarithms. rev-vdW-DF2 and optB88-vdW are close kin, so their agreement shows little. Gases are ideal, with their translation, rigid rotation, symmetry number and spin. Calculated vibrations are r²SCAN+rVV10's harmonic ones, of the whole molecule and of the surface's light atoms that it engages. A small imaginary one counts as real, and any under 50 cm⁻¹ is raised to that. Estimated vibrations come from a rule of ours, which turns a gas's rigid motions into soft vibrations and is fitted to calculated ones, so their prefactors are only typical ones. On 919 calculated states, most of them outside that fit, it misses the free energy's thermal part by 12% on average (about 13-fold in a rate at 280 °C), and by far more with bulky ligands, so it's shifted to match a like calculated state where there is one. Every site is taken to cover 0.2 nm², to match the calculated one, to ignore its neighbours and to trap each molecule that strikes it while it's empty. Desorption follows from that by detailed balance. “At once” marks a constant over kT/h, about 10¹³ s⁻¹, where this theory fails and no spread is given. A reaction's rate is how fast an unreacted site is converted for good, if that were its only reaction. A product can fall back until its by-product leaves, or until a further step uses it up, which is assumed to take a second. Only the time that a site spends unreacted is counted, so a rate can exceed that step's. An H atom that splits off an arriving molecule on a metal is assumed not to return. The rate includes the wait for a molecule, so it can't exceed the collisions, and methods that all reach that limit may still differ on the barrier. Tunnelling, other conformers and a weakly bound molecule's free gliding are left out, so the spread isn't the whole error. These are single steps on an ideal face, and not rates of growth.", "celsius": [150, 250, 350], "pressures_Pa": {"precursor": 10, "co-reactant": 100}}, "surfaces": {"Ru(0001)": {"is": "bare Ru(0001)", "work_function_eV": {"r²SCAN+rVV10": 5.15}}, "methoxylated cristobalite": {"is": "α-cristobalite SiO₂(101) with 4.9 OCH₃ per nm²", "slab's_band_edges_from_the_vacuum_eV": {"r²SCAN+rVV10": {"highest_filled": -6.72, "lowest_empty": -0.47}, "HSE06-D3(BJ)": {"highest_filled": -7.58, "lowest_empty": -0.55}}}}, "precursor_on_the_clean_surfaces": {"Ru(0001)": {"cell": "1.01 nm², 64 atoms before the gas, 3×3 k-points and 540 eV", "doubts": ["Some of these results are doubtful; see the notes after them."], "whole_molecule": {"held_by": "10 bonds between its C and the face's Ru, 3 bonds between its Ru and the face's Ru and 1 bond between its O and the face's Ru", "shortest_distances_Å": {"its C to the face's Ru": 2.0, "its Ru to the face's Ru": 2.66, "its O to the face's Ru": 2.19}, "its_most_stretched_bond": "Ru–C, by 61%", "bader_charge_of_the_bound_molecule_e": -1.39, "binding_energy_eV": {"r²SCAN+rVV10": -4.17, "rev-vdW-DF2": -3.54, "optB88-vdW": -3.2, "spread": "0.97 eV (23%)"}, "vibrations": "calculated", "desorption": {"log10_prefactor_per_second_at_250_C": 18.9, "log10_rate_constant_per_second": {"r²SCAN+rVV10": [-32.3, -22.5, -15.8], "rev-vdW-DF2": [-24.7, -16.3, -10.7], "optB88-vdW": [-20.7, -13.1, -8.0], "spread": [11.6, 9.4, 7.8]}}}, "fastest_reaction_by_r²SCAN+rVV10_at_250_C": {"equation": "Ru(tmm)(CO)₃ → C₇H₅O₃Ru* + H*, by C–H scission", "doubts": ["Its top is the highest structure on the lowest way through all that DFT's search calculated, and may be no true saddle.", "Some of these results are doubtful; see the notes after them."], "sort": "scission of one of its C–H bonds", "lengths_at_its_top_Å": {"C–H, parting": 1.57}, "bader_charge_of_the_gas's_atoms_at_its_end_e": -1.74, "barrier_eV": {"r²SCAN+rVV10": 0.26, "rev-vdW-DF2": 0.26, "optB88-vdW": 0.31, "spread": "0.05 eV (19%)"}, "top_eV": {"r²SCAN+rVV10": -3.91, "rev-vdW-DF2": -3.27, "optB88-vdW": -2.89, "spread": "1.02 eV (26%)"}, "reaction_energy_eV": {"r²SCAN+rVV10": -4.55, "rev-vdW-DF2": -3.88, "optB88-vdW": -3.49, "spread": "1.06 eV (23%)"}, "vibrations": "calculated", "log10_prefactor_per_second_at_250_C": 13.1, "notes_on_the_results": {"doubts": ["An approximate top stands in for its transition state, so its rate is rough."]}}, "log10_rate_of_the_fastest_reaction_per_site_per_second": {"r²SCAN+rVV10": [4.2, 4.2, 4.1], "rev-vdW-DF2": [4.2, 4.2, 4.1], "optB88-vdW": [4.2, 4.2, 4.1], "spread": [0.0, 0.0, 0.0]}, "other_reactions": [{"equation": "Ru(tmm)(CO)₃ → Ru(tmm)(CO)₂* + CO*", "doubts": ["Some of these results are doubtful; see the notes after them."], "r²SCAN+rVV10": {"top_eV": -3.94, "reaction_energy_eV": -4.26}, "notes_on_the_results": {"doubts": ["At 250 °C its product mostly falls back.", "Its top has no imaginary vibration among the atoms that were moved, so it's very flat, or needs more of the face to move.", "Its reaction energy is that of a lower form of the product, to which no way was calculated."]}}], "notes_on_the_results": {"doubts": ["The bound molecule has a bond far longer than in the gas (Ru–C, by 61%), so it's only loosely called whole. Its binding, and the barriers that count from it, are those of a molecule that has already opened or partly come apart."]}}, "methoxylated cristobalite": {"cell": "1.63 nm², 136 atoms before the gas, 1×1 k-points and 540 eV", "whole_molecule": {"held_by": "no bond or hydrogen bond, going by distances", "shortest_distances_Å": {"its H to the face's Si": 3.05}, "bader_charge_of_the_bound_molecule_e": 0.0, "binding_energy_eV": {"r²SCAN+rVV10": -0.53, "rev-vdW-DF2": -0.42, "optB88-vdW": -0.66, "HSE06-D3(BJ)": -0.52, "ωB97M-V": -0.56, "spread": "0.24 eV (45%)"}, "vibrations": "calculated", "desorption": {"log10_prefactor_per_second_at_250_C": 16.9, "log10_rate_constant_per_second": {"r²SCAN+rVV10": [11.9, 12.9, "at once"], "rev-vdW-DF2": ["at once", "at once", "at once"], "optB88-vdW": [10.3, 11.6, 12.4], "HSE06-D3(BJ)": [12.0, 13.0, "at once"], "ωB97M-V": [11.6, 12.6, "at once"]}}}, "fastest_reaction_by_r²SCAN+rVV10_at_250_C": {"equation": "Ru(tmm)(CO)₃ → Ru(tmm)(CO)₂* + CO", "sort": "loss of its CO to the gas", "lengths_at_its_top_Å": {"Ru–C, parting": 2.72, "Ru–O, forming": 2.7}, "barrier_eV": {"r²SCAN+rVV10": 1.8, "rev-vdW-DF2": 1.88, "optB88-vdW": 1.75, "HSE06-D3(BJ)": 1.88, "ωB97M-V": 1.67, "spread": "0.21 eV (12%)"}, "top_eV": {"r²SCAN+rVV10": 1.28, "rev-vdW-DF2": 1.47, "optB88-vdW": 1.09, "HSE06-D3(BJ)": 1.37, "ωB97M-V": 1.11, "spread": "0.38 eV (30%)"}, "reaction_energy_with_the_by_product_in_the_gas_eV": {"r²SCAN+rVV10": 1.12, "rev-vdW-DF2": 1.29, "optB88-vdW": 1.0, "HSE06-D3(BJ)": 1.13, "ωB97M-V": 0.81, "spread": "0.48 eV (43%)"}, "desorption_barrier_of_the_by_product_eV": {"r²SCAN+rVV10": 0.16, "rev-vdW-DF2": 0.1, "optB88-vdW": 0.2, "HSE06-D3(BJ)": 0.12, "ωB97M-V": 0.17, "spread": "0.10 eV (62%)"}, "vibrations": "calculated", "log10_prefactor_per_second_at_250_C": 12.9}, "log10_rate_of_the_fastest_reaction_per_site_per_second": {"r²SCAN+rVV10": [-16.1, -13.0, -10.9], "rev-vdW-DF2": [-18.3, -14.9, -12.5], "optB88-vdW": [-13.9, -11.3, -9.4], "HSE06-D3(BJ)": [-17.2, -13.9, -11.7], "ωB97M-V": [-14.1, -11.4, -9.6], "spread": [4.4, 3.6, 3.1]}}}, "co_reactant_on_the_clean_surface": {"Ru(0001)": {"cell": "1.01 nm², 64 atoms before the gas, 3×3 k-points and 510 eV", "doubts": ["Some of these results are doubtful; see the notes after them."], "whole_molecule": {"held_by": "2 bonds between its H and the face's Ru", "shortest_distances_Å": {"its H to the face's Ru": 1.7}, "its_most_stretched_bond": "H–H, by 28%", "bader_charge_of_the_bound_molecule_e": -0.07, "binding_energy_eV": {"r²SCAN+rVV10": -0.68, "rev-vdW-DF2": -0.51, "optB88-vdW": -0.43, "spread": "0.25 eV (37%)"}, "vibrations": "calculated", "desorption": {"log10_prefactor_per_second_at_250_C": 14.7, "log10_rate_constant_per_second": {"r²SCAN+rVV10": [7.1, 8.5, 9.5], "rev-vdW-DF2": [9.1, 10.2, 10.9], "optB88-vdW": [10.1, 11.0, 11.6], "spread": [3.0, 2.5, 2.1]}}}, "fastest_reaction_by_r²SCAN+rVV10_at_250_C": {"equation": "H₂ → H* + H*", "doubts": ["Some of these results are doubtful; see the notes after them."], "sort": "scission of its H–H bond", "lengths_at_its_top_Å": {"H–H, parting": 1.17}, "bader_charge_of_the_gas's_atoms_at_its_end_e": -0.56, "barrier_eV": {"r²SCAN+rVV10": 0.02, "rev-vdW-DF2": 0.03, "optB88-vdW": 0.04, "spread": "0.02 eV"}, "top_eV": {"r²SCAN+rVV10": -0.66, "rev-vdW-DF2": -0.48, "optB88-vdW": -0.38, "spread": "0.28 eV (42%)"}, "reaction_energy_eV": {"r²SCAN+rVV10": -1.38, "rev-vdW-DF2": -1.17, "optB88-vdW": -1.04, "spread": "0.34 eV (25%)"}, "vibrations": "calculated", "notes_on_the_results": {"doubts": ["By r²SCAN+rVV10 at 250 °C its H could return within a second, so its rate holds only if that H is carried off."]}}, "log10_rate_of_the_fastest_reaction_per_site_per_second": {"r²SCAN+rVV10": [6.3, 6.2, 6.2], "rev-vdW-DF2": [6.3, 6.2, 6.2], "optB88-vdW": [6.3, 6.2, 6.2], "spread": [0.0, 0.0, 0.0]}, "notes_on_the_results": {"doubts": ["The bound molecule has a bond far longer than in the gas (H–H, by 28%), so it's only loosely called whole."]}}}, "comparison": {"about": "These are calculated steps on ideal slabs, and no forecast of whether or where a film grows, even where the methods agree. A rule that we built on such steps called 22 of 50 published cases of selective deposition rightly (44%), where always saying “no selectivity” gets 25. What follows comes from the same states as the rates above. The precursor's uptake is how often an empty site gains it for at least a second. Where the bound molecule stays that long, every collision is assumed to count, less any that a calculated saddle before that state turns back. Otherwise it's the collisions times the chance of its likeliest reaction that leaves its central atom there. It has a range where a product can fall back or carry that atom off, or where the whole molecule, if it ignored its neighbours, would fill most sites but leaves within a second, as the further step that uses that state up takes a second or no time. Where r²SCAN+rVV10 has a by-product leave within that second, its calculated exit is the further step, and gives no range.", "log10_of_the_precursor's_uptake_on_Ru(0001)_over_that_on_methoxylated cristobalite": {"r²SCAN+rVV10": [20.3, 17.2, 15.1], "rev-vdW-DF2": [22.5, 19.0, 16.6], "optB88-vdW": [18.1, 15.4, 13.6], "spread": [4.4, 3.6, 3.0]}, "at_250_C": "By r²SCAN+rVV10, on Ru(0001) the precursor binds by 4.2 eV and stays, and is assumed to be taken up at every collision, which is an upper limit, as any barrier on its way in is left out. On Ru(0001) its bound state already has a bond far longer than in the gas, and so is partly reacted. On methoxylated cristobalite the precursor is taken up by reacting (Ru(tmm)(CO)₃ → Ru(tmm)(CO)₂* + CO), at under 10^-10 s⁻¹. Its calculated uptake is at least tenfold faster on Ru(0001) by all 3 methods."}}